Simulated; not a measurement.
{"material": "amorphous La₂O₃", "defect": "Se in place of O", "method": "These results are calculated by density functional theory, in the hybrid HSE06 unless a key names another functional. The film is modelled by 6 periodic cells, with no surface, which were chosen from 9 for a low energy and a wide gap. First the learned potential PET-MAD-S 1.6 quenched them from the melt at about 400 K/ps, with springs to keep hot anions from pairing. r²SCAN then aged each by keeping whichever of over 100 local disturbances lowered it, and r²SCAN+rVV10 relaxed it to zero stress. Plain r²SCAN then relaxed its atoms once more. Each site is a random O atom of a cell. The film only relaxes about the defect, and isn't melted or annealed with it, so an impurity that was there during growth may be bonded otherwise. Our plane-wave PAW DFT code relaxed each charge at fixed volume and spin, first in r²SCAN (500 eV) from distorted starts and from the neighbouring charges' structures, and then in HSE06 (450 eV) from the best of those, at Γ. Spin–orbit coupling and zero-point motion are left out. Charged cells have Kumagai and Oba's correction, and vertical levels that of Gake et al., both in our own code, with the film's dielectric constants from perturbation theory in r²SCAN, at Γ in one to three of its cells.", "known_error": "In our tests, mostly on vacancies, H and main-group guests in oxides and nitrides, a site's thermodynamic level in HSE06 moved by 0.05 eV in VASP at the same structures (root mean square), by 0.2 in a cell four times as large, and by 0.2 with 60% more starts, which moved a mean of six sites by 0.1. Most hardly moved, and a few by 1 eV or more. Those starts moved HSE06's vertical levels by 0.4 eV, and formation energies in both HSE06 and r²SCAN by 0.2, apart from two sites in Si₃N₄. Where we compared them, HSE06's gaps of such cells lay from about 1.5 eV under measured ones (SiO₂ and AlN) to about 1 over (Nb₂O₅), so whether a level near an edge is in a real film's gap isn't settled.", "check_against_measurements": "In HSE06, eleven vertical levels in amorphous oxides were 0.9 eV from measured absorption, photoemission and detrapping energies (root mean square), which misses our bar of 0.6, though an absorption also has the attraction that these leave out. The error in a change was 1.2 eV, against 2.1 for predicting none. HSE06's thermodynamic levels in two silicate glasses failed against redox potentials in melts: under 80% of pairs were in order, and changes were worse than predicting none. A melt compensates each charge and these cells don't, and the errors follow the defect's charge, by about 1 eV for each unit.", "definitions": "A level is the Fermi level at which two relaxed charges are equal in energy, whatever barrier lies between them. A vertical level keeps the atoms of its first charge, and has no attraction between electron and hole. Each method's edges are its own highest filled and lowest empty levels of the same cell with nothing added. They can be tail states, and they and the film's own traps can lie on the miscoordinated atoms that a fast quench leaves. U is the level at which a charge gains an electron less that at which it loses one. It is given only at sites where every carrier is on or beside the defect, so its mean needn't be the difference of the mean levels. A carrier counts as spread if under about half of it lies in a sphere of 15 atoms' volume. So small a cell can't hold a shallow, hydrogen-like state. A state with no unpaired electron is spin-restricted. Each method has its own state of each charge, which is the lowest that it found, except that one with a spread carrier has to be 0.7 eV lower to count, and one with a carrier trapped elsewhere 0.5 eV. Charges that weren't tried can be lower, as the film itself can trap further carriers. A bond is any contact within 0.45 Å of the covalent radii's sum that no third atom bridges at over 80°. Formation energies have the Fermi level at the method's own valence edge, and exchange atoms with trigonal Se and O₂ molecules. They leave out what the glass itself gained, where undoing the defect shows a gain. An atom's spin or share is that in its Voronoi cell.", "charges_tried": ["+2", "+1", "0", "−1"], "site": "4 of 6", "caution": "Some of these results are doubtful; see the notes after them.", "place_angstrom": [4.14, 5.89, 12.44], "bonds_of_the_O_that_was_there_in_r2scan": "La at 2.45, La at 2.45, La at 2.52, La at 2.81, La at 2.91 Å", "the_host_cells_atoms_by_number_of_bonds_in_r2scan": {"La": {"5": 1, "6": 29, "7": 12}, "O": {"3": 2, "4": 48, "5": 13}}, "structure_before_relaxing_made_from_the_r2scan_host": {"lattice_angstrom": [[11.757, 0.444, 0.135], [0.454, 12.668, -0.64], [0.139, -0.635, 12.331]], "positions_angstrom": {"La1": [8.71, 5.43, 1.19], "La2": [9.55, 11.95, 7.87], "La3": [7.86, 2.36, 2.75], "La4": [1.95, 3.36, 6.98], "La5": [11.93, 8.4, 2.04], "La6": [4.25, 1.99, 0.21], "La7": [7.84, 1.66, 11.31], "La8": [10.74, 0.7, 5.07], "La9": [5.92, 7.7, 11.26], "La10": [7.96, 8.59, 8.49], "La11": [1.58, 0.22, 9.69], "La12": [5.89, 8.88, 5.01], "La13": [4.77, 3.44, 4.09], "La14": [8.48, 4.96, 9.33], "La15": [11.64, 6.86, 7.69], "La16": [9.58, 9.23, 5.08], "La17": [0.75, 4.05, 10.49], "La18": [1.77, 1.39, 3.23], "La19": [6.97, 2.6, 7.31], "La20": [8.02, 5.66, 5.15], "La21": [7.64, 12.29, 4.85], "La22": [10.27, 7.35, 11.23], "La23": [2.16, 4.77, 1.53], "La24": [5.25, -0.96, 9.1], "La25": [11.74, 10.65, 10.45], "La26": [5.3, 6.48, 2.18], "La27": [1.14, 10.42, 6.13], "La28": [3.4, 10.69, 11.77], "La29": [4.45, 4.34, 10.56], "La30": [5.99, 12.09, 1.92], "La31": [3.02, 10.23, 2.89], "La32": [3.41, 8.79, 8.27], "La33": [8.03, 10.83, 11.3], "La34": [2.44, 7.03, 4.78], "La35": [10.4, 11.67, 1.53], "La36": [8.1, 8.89, 1.88], "La37": [10.56, 2.59, 7.92], "La38": [-0.41, 4.47, 4.18], "La39": [3.42, 0.09, 6.18], "La40": [2.16, 7.85, -0.99], "La41": [11.33, 1.46, 12.9], "La42": [5.42, 6.02, 7.64], "O43": [1.22, 5.28, 5.9], "O44": [2.26, 9.37, 10.19], "O45": [12.27, 3.6, 2.28], "O46": [11.42, 0.79, 2.72], "O47": [8.13, 8.54, 11.21], "O48": [9.83, 7.42, 1.35], "O49": [8.14, 11.16, 1.25], "O50": [3.04, 2.19, 5.17], "O51": [7.15, 7.37, 3.6], "O52": [9.23, 4.46, 3.45], "O53": [9.61, 6.99, 8.87], "O54": [2.68, 3.68, -0.59], "O55": [0.21, 11.49, 8.22], "O56": [11.57, 2.82, 5.55], "O57": [7.67, 10.12, 3.98], "O58": [8.8, 4.18, 7.06], "O59": [11.78, 2.26, 10.63], "O60": [3.45, 11.12, 7.32], "O61": [9.78, 4.99, 11.3], "O62": [6.14, 4.03, 8.84], "O63": [3.19, -0.22, 2.12], "O64": [0.87, 6.11, 3.08], "O65": [4.05, 6.95, 9.64], "O66": [11.14, 9.86, 0.01], "O67": [1.39, 9.01, 4.0], "O68": [4.2, 7.62, 6.37], "O69": [7.09, 7.39, 6.56], "O70": [13.69, 14.31, 7.12], "O71": [5.5, 10.52, 0.1], "O72": [5.76, 9.51, 9.17], "O73": [6.49, 4.34, 2.66], "O74": [6.12, 1.35, 4.09], "O75": [7.22, -0.28, 10.12], "O76": [0.99, 5.61, 12.44], "O77": [6.4, 1.03, 0.96], "O78": [5.87, 2.76, 11.55], "O79": [8.88, 1.02, 6.71], "O80": [3.78, -0.25, 10.81], "O81": [12.29, 7.08, 9.96], "O82": [5.61, 0.5, 7.2], "O83": [6.84, 6.63, 9.42], "O84": [1.34, 8.31, 6.98], "O85": [6.98, 7.05, 0.62], "O86": [3.42, 2.74, 2.22], "O87": [8.81, 0.43, 3.86], "O88": [9.71, -0.54, 12.38], "O89": [10.12, 6.95, 5.48], "O90": [10.69, 11.2, 5.74], "O91": [6.01, 4.39, 5.95], "O92": [0.95, -0.69, 11.87], "O93": [3.63, 5.39, 3.43], "O94": [8.66, 2.35, 9.26], "O95": [4.29, 8.31, 3.43], "O96": [7.96, 10.53, 6.83], "O97": [9.0, 3.03, 0.78], "O98": [5.02, 11.23, 4.12], "O99": [2.27, 9.46, 0.83], "O100": [10.22, 9.7, 2.94], "O101": [9.67, 10.15, 9.38], "O102": [11.62, 4.51, 8.41], "O103": [2.73, 4.11, 9.02], "O104": [1.92, 11.98, 4.32], "Se105": [4.14, 5.89, 12.44]}}, "gap_in_hse06_ev": 4.81, "gap_in_r2scan_ev": 3.78, "levels": [{"charges": "+2/+1", "above_valence_edge_in_hse06_ev": 2.51, "below_conduction_edge_in_hse06_ev": 2.31, "above_valence_edge_in_r2scan_ev": 1.33}, {"charges": "+1/0", "above_valence_edge_in_hse06_ev": 1.14, "below_conduction_edge_in_hse06_ev": 3.67, "above_valence_edge_in_r2scan_ev": 0.49}, {"charges": "0/−1", "above_valence_edge_in_hse06_ev": 4.11, "below_conduction_edge_in_hse06_ev": 0.7, "above_valence_edge_in_r2scan_ev": 3.33, "notes_on_hse06": ["Here a carrier lies mainly on the film's atoms beyond the defect's first neighbours at charge −1, in a trap that the film has anyway or that the defect made."]}, {"charges": "+2/0", "above_valence_edge_in_hse06_ev": 1.82, "below_conduction_edge_in_hse06_ev": 2.99, "above_valence_edge_in_r2scan_ev": 0.91}], "vertical_levels": [{"from_charge": "+1", "to_charge": "+2", "above_valence_edge_in_hse06_ev": -0.07, "below_conduction_edge_in_hse06_ev": 4.88, "notes_on_hse06": ["Here it lies within the valence band."]}, {"from_charge": "+1", "to_charge": "0", "above_valence_edge_in_hse06_ev": 2.51, "below_conduction_edge_in_hse06_ev": 2.3}, {"from_charge": "0", "to_charge": "+1", "above_valence_edge_in_hse06_ev": 0.22, "below_conduction_edge_in_hse06_ev": 4.6}], "u_by_charge_in_hse06_ev": {"+1": -1.36}, "states_in_hse06": [{"charge": "+2", "unpaired_electrons": 0, "carriers": "on or beside the defect", "lowest_of_the_charges_tried_at_fermi_levels": "below 1.82 eV", "correction_included_in_hse06_ev": 0.53, "bonds_of_the_added_Se": "O at 1.88, La at 2.99 Å", "new_bonds_between_anions": ["O54–Se105 at 1.88 Å"], "other_minima": [{"uncorrected_energy_over_this_in_hse06_ev": 0.29, "unpaired_electrons": 0}], "unpaired_electrons_tried_in_either_method": [0, 2], "starts": {"HSE06": 2, "r²SCAN": 24}, "largest_force_ev_per_angstrom": 0.036, "relaxed_positions_of_atoms_that_moved_over_0.15_angstrom": {"La2": [9.65, 11.75, 7.68], "La5": [11.99, 8.4, 1.88], "La6": [4.35, 1.84, 0.42], "La7": [8.02, 1.49, 11.3], "La8": [10.87, 0.59, 5.02], "La10": [7.92, 8.5, 8.27], "La11": [1.67, 0.21, 9.85], "La12": [6.0, 9.11, 5.0], "La14": [8.19, 4.94, 9.38], "La15": [11.46, 6.72, 7.63], "La16": [10.24, 9.12, 5.08], "La17": [0.2, 4.16, 10.66], "La19": [6.86, 2.62, 6.96], "La20": [7.89, 5.75, 5.15], "La21": [7.79, 12.28, 4.77], "La22": [10.12, 7.47, 11.12], "La24": [5.34, -0.36, 9.39], "La26": [5.38, 6.58, 2.54], "La27": [1.29, 10.37, 6.31], "La28": [3.23, 10.61, 11.92], "La29": [4.23, 3.18, 9.68], "La30": [6.06, 11.82, 1.87], "La32": [3.93, 9.26, 8.48], "La33": [8.01, 10.68, 11.05], "La37": [10.28, 2.7, 7.73], "La39": [3.58, 0.12, 6.32], "La40": [1.97, 7.95, -1.29], "La41": [11.37, 1.43, 13.08], "La42": [5.06, 6.04, 7.68], "O44": [2.15, 9.51, 9.98], "O46": [11.59, 0.64, 2.74], "O49": [8.18, 11.09, 0.98], "O51": [7.22, 7.55, 3.65], "O53": [9.45, 6.84, 8.82], "O54": [3.46, 4.08, -0.38], "O55": [0.24, 11.67, 8.16], "O56": [11.65, 2.73, 5.67], "O57": [7.31, 10.4, 3.51], "O59": [12.46, 2.43, 11.25], "O60": [3.35, 11.34, 7.44], "O62": [6.11, 3.95, 8.68], "O65": [4.05, 7.4, 9.88], "O66": [11.22, 9.85, -0.16], "O68": [3.75, 8.0, 6.59], "O69": [6.77, 7.45, 6.5], "O70": [15.2, 14.73, 7.91], "O72": [6.11, 9.94, 9.18], "O73": [6.54, 4.55, 3.0], "O74": [6.41, 1.76, 4.65], "O75": [7.57, -0.35, 9.94], "O76": [1.22, 5.55, 12.37], "O77": [6.35, 1.2, 1.32], "O78": [5.71, 1.56, 10.75], "O80": [3.62, -0.36, 11.09], "O81": [12.14, 6.97, 9.9], "O82": [5.83, 0.37, 7.22], "O83": [6.66, 6.71, 9.29], "O84": [0.26, 8.32, 6.51], "O85": [6.82, 6.97, 0.71], "O88": [9.63, -0.46, 12.27], "O89": [10.03, 6.76, 5.51], "O90": [10.97, 11.32, 5.62], "O91": [5.85, 4.56, 5.94], "O94": [8.87, 2.58, 9.53], "O95": [4.27, 8.39, 3.6], "O96": [8.41, 10.19, 6.38], "O98": [4.88, 11.31, 4.12], "O99": [2.28, 9.29, 0.83], "O101": [9.67, 9.99, 9.36], "O102": [11.77, 4.29, 8.49], "O103": [3.25, 4.64, 8.23], "O104": [1.95, 11.97, 4.56], "Se105": [5.06, 4.59, 12.25]}}, {"charge": "+1", "unpaired_electrons": 1, "carriers": "on or beside the defect", "correction_included_in_hse06_ev": 0.21, "bonds_of_the_added_Se": "La at 2.95, La at 3.02, La at 3.13, La at 3.20, La at 3.62 Å", "atoms_with_most_spin": [{"atom": "Se105", "spin": 0.58}, {"atom": "O85", "spin": 0.26, "from_the_added_atom_angstrom": 2.7, "bonds": "La at 2.40, La at 2.45, La at 2.47, La at 2.69 Å"}, {"atom": "O54", "spin": 0.12, "from_the_added_atom_angstrom": 3.1, "bonds": "La at 2.44, La at 2.60, La at 2.65, La at 2.66 Å"}], "unpaired_electrons_tried_in_either_method": [1], "starts": {"HSE06": 1, "r²SCAN": 26}, "largest_force_ev_per_angstrom": 0.027, "relaxed_positions_of_atoms_that_moved_over_0.15_angstrom": {"La2": [9.7, 11.75, 7.7], "La5": [12.02, 8.38, 1.89], "La7": [7.9, 1.52, 11.29], "La10": [7.96, 8.56, 8.27], "La12": [5.97, 9.04, 4.96], "La14": [8.24, 5.05, 9.46], "La15": [11.51, 6.72, 7.66], "La16": [10.25, 9.11, 5.09], "La17": [0.39, 4.03, 10.67], "La21": [7.83, 12.3, 4.79], "La24": [5.34, -0.36, 9.34], "La26": [5.42, 6.47, 2.53], "La27": [1.3, 10.37, 6.25], "La28": [3.3, 10.58, 11.88], "La29": [4.09, 3.26, 9.74], "La32": [3.92, 9.29, 8.45], "La33": [8.03, 10.73, 11.14], "La37": [10.36, 2.69, 8.01], "La39": [3.59, 0.12, 6.25], "La40": [2.08, 7.89, -1.29], "La42": [5.12, 6.05, 7.72], "O44": [2.17, 9.46, 10.01], "O46": [11.54, 0.69, 2.72], "O47": [8.14, 8.47, 11.36], "O49": [8.19, 11.2, 1.08], "O54": [2.43, 3.45, -0.74], "O55": [0.28, 11.59, 8.13], "O56": [11.61, 2.79, 5.82], "O57": [7.31, 10.41, 3.56], "O59": [11.62, 2.19, 10.63], "O60": [3.35, 11.37, 7.39], "O65": [4.12, 7.42, 9.78], "O66": [11.25, 9.88, -0.11], "O68": [3.82, 8.04, 6.54], "O69": [6.83, 7.41, 6.5], "O70": [15.15, 14.78, 7.86], "O72": [6.12, 9.92, 9.16], "O73": [6.5, 4.37, 2.87], "O75": [7.56, -0.34, 9.96], "O76": [1.18, 5.6, 12.42], "O77": [6.37, 1.19, 0.99], "O78": [5.62, 1.63, 10.62], "O80": [3.65, -0.42, 11.01], "O81": [12.23, 6.93, 9.93], "O82": [5.84, 0.44, 7.17], "O83": [6.75, 6.8, 9.31], "O84": [0.26, 8.34, 6.53], "O85": [6.87, 6.93, 0.67], "O89": [10.07, 6.75, 5.51], "O90": [10.97, 11.35, 5.6], "O94": [8.5, 2.6, 9.37], "O96": [8.46, 10.19, 6.42], "O98": [4.81, 11.19, 4.14], "O99": [2.34, 9.28, 0.8], "O102": [11.84, 4.37, 8.5], "O103": [3.26, 4.68, 8.17], "O104": [1.94, 12.0, 4.5], "Se105": [4.78, 4.94, 12.15]}}, {"charge": "0", "unpaired_electrons": 0, "lowest_of_the_charges_tried_at_fermi_levels": "above 1.82 eV and below 4.11 eV", "bonds_of_the_added_Se": "La at 2.96, La at 2.96, La at 3.04, La at 3.09, La at 3.19 Å", "unpaired_electrons_tried_in_either_method": [0], "starts": {"HSE06": 1, "r²SCAN": 17}, "largest_force_ev_per_angstrom": 0.029, "relaxed_positions_of_atoms_that_moved_over_0.15_angstrom": {"La2": [9.72, 11.77, 7.72], "La5": [12.02, 8.39, 1.91], "La6": [4.19, 1.83, 0.28], "La10": [7.98, 8.57, 8.33], "La11": [1.67, 0.4, 9.89], "La14": [8.25, 5.04, 9.43], "La15": [11.54, 6.73, 7.69], "La16": [10.3, 9.14, 5.14], "La17": [0.35, 3.98, 10.68], "La20": [7.95, 5.74, 5.26], "La21": [7.84, 12.3, 4.8], "La24": [5.34, -0.34, 9.34], "La26": [5.43, 6.48, 2.42], "La27": [1.34, 10.41, 6.3], "La28": [3.3, 10.55, 11.89], "La29": [4.08, 3.3, 9.79], "La30": [6.06, 11.94, 1.92], "La32": [3.93, 9.32, 8.48], "La33": [8.06, 10.74, 11.14], "La37": [10.37, 2.66, 8.05], "La39": [3.61, 0.14, 6.24], "La40": [2.11, 7.82, -1.27], "La42": [5.11, 6.07, 7.76], "O44": [2.17, 9.42, 10.05], "O46": [11.54, 0.68, 2.72], "O49": [8.19, 11.15, 1.08], "O54": [2.24, 3.08, -0.95], "O55": [0.31, 11.61, 8.15], "O56": [11.63, 2.79, 5.84], "O57": [7.3, 10.41, 3.61], "O59": [11.45, 2.18, 10.56], "O60": [3.4, 11.39, 7.38], "O65": [4.15, 7.45, 9.77], "O68": [3.84, 8.06, 6.55], "O69": [6.83, 7.43, 6.55], "O70": [15.2, 14.8, 7.84], "O72": [6.12, 9.98, 9.1], "O75": [7.57, -0.31, 9.98], "O78": [5.61, 1.66, 10.67], "O80": [3.67, -0.48, 11.02], "O81": [12.23, 6.92, 9.96], "O82": [5.86, 0.43, 7.16], "O83": [6.75, 6.77, 9.33], "O84": [0.29, 8.37, 6.59], "O85": [7.05, 7.11, 0.79], "O89": [10.09, 6.77, 5.53], "O90": [11.01, 11.38, 5.63], "O94": [8.46, 2.59, 9.35], "O96": [8.51, 10.2, 6.45], "O98": [4.8, 11.2, 4.12], "O99": [2.3, 9.27, 0.82], "O102": [11.84, 4.36, 8.51], "O103": [3.24, 4.71, 8.21], "O104": [1.95, 12.02, 4.51], "Se105": [4.43, 5.1, 12.12]}}, {"charge": "−1", "unpaired_electrons": 1, "carriers": "some trapped elsewhere in the film", "lowest_of_the_charges_tried_at_fermi_levels": "above 4.11 eV", "correction_included_in_hse06_ev": -0.08, "bonds_of_the_added_Se": "La at 2.97, La at 2.98, La at 3.02, La at 3.08, La at 3.19 Å", "atoms_with_most_spin": [{"atom": "La37", "spin": 0.21, "from_the_added_atom_angstrom": 7.5, "bonds": "O at 2.27, O at 2.29, O at 2.46, O at 2.50, O at 2.50 Å"}, {"atom": "La11", "spin": 0.12, "from_the_added_atom_angstrom": 5.9, "bonds": "O at 2.44, O at 2.45, O at 2.49, O at 2.50, O at 2.63, O at 2.65, O at 2.75 Å"}, {"atom": "La4", "spin": 0.12, "from_the_added_atom_angstrom": 6.1, "bonds": "O at 2.32, O at 2.32, O at 2.39, O at 2.44, O at 2.58, O at 2.64 Å"}], "unpaired_electrons_tried_in_either_method": [1], "starts": {"HSE06": 3, "r²SCAN": 22}, "largest_force_ev_per_angstrom": 0.022, "relaxed_positions_of_atoms_that_moved_over_0.15_angstrom": {"La2": [9.72, 11.74, 7.74], "La4": [1.89, 3.26, 6.84], "La5": [12.02, 8.41, 1.89], "La6": [4.17, 1.83, 0.28], "La7": [7.87, 1.51, 11.34], "La8": [10.91, 0.75, 5.15], "La10": [7.97, 8.57, 8.32], "La11": [1.65, 0.4, 9.78], "La14": [8.24, 5.03, 9.41], "La15": [11.55, 6.69, 7.66], "La16": [10.33, 9.12, 5.14], "La17": [0.37, 3.99, 10.66], "La20": [7.97, 5.74, 5.27], "La21": [7.9, 12.27, 4.8], "La24": [5.31, -0.3, 9.32], "La26": [5.42, 6.47, 2.42], "La27": [1.32, 10.44, 6.3], "La28": [3.29, 10.58, 11.89], "La29": [4.09, 3.3, 9.75], "La32": [3.93, 9.31, 8.48], "La33": [8.02, 10.73, 11.15], "La37": [10.36, 2.59, 8.22], "La39": [3.61, 0.11, 6.24], "La40": [2.12, 7.82, -1.27], "La42": [5.1, 6.06, 7.73], "O49": [8.17, 11.17, 1.09], "O54": [2.18, 3.11, -1.05], "O56": [11.86, 2.86, 5.32], "O57": [7.31, 10.4, 3.61], "O59": [11.38, 2.17, 10.47], "O60": [3.37, 11.37, 7.39], "O65": [4.14, 7.4, 9.73], "O68": [3.87, 8.04, 6.54], "O69": [6.83, 7.41, 6.55], "O70": [15.46, 14.71, 7.86], "O72": [6.11, 9.97, 9.09], "O75": [7.54, -0.33, 9.99], "O78": [5.6, 1.67, 10.7], "O79": [9.02, 1.08, 6.83], "O80": [3.66, -0.47, 11.01], "O81": [12.23, 6.9, 9.94], "O82": [5.91, 0.37, 7.12], "O83": [6.75, 6.76, 9.33], "O84": [0.36, 8.32, 6.55], "O85": [7.04, 7.11, 0.79], "O89": [10.1, 6.77, 5.53], "O90": [10.99, 11.37, 5.65], "O94": [8.41, 2.57, 9.4], "O96": [8.54, 10.16, 6.46], "O98": [4.8, 11.16, 4.13], "O99": [2.29, 9.28, 0.8], "O102": [11.83, 4.34, 8.48], "O103": [3.24, 4.65, 8.12], "Se105": [4.43, 5.1, 12.1]}}], "notes_on_the_results": {"caution": ["This cell began to crystallise in the search, at one charge or more, by the strength of its Bragg reflections. So its levels and bonds needn't be an amorphous film's, and its searched states are given no formation energy."]}}